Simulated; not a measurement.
{"what": "Modifying a surface, as before an etch: added HF, on bare rutile TiO₂(110)", "coverage": "3 HF molecules in the cell, which is 2.6 per nm², or 1/2 for each (1×1) cell of the unreconstructed face", "series": "The coverage changes, through 1, 2, 3, 4, 6 and 9 in the cell.", "method": "Plane-wave PAW DFT in our DFT code, with a smooth cutoff centred on 570 eV, a Γ-centred 2×2 mesh, a dipole correction, and Gaussian smearing of 0.02 eV, extrapolated to zero. Slabs and gases were relaxed in r²SCAN+rVV10. RPBE, rev-vdW-DF2 and HSE06 are single points on the r²SCAN+rVV10 structures and lattice, and of those only rev-vdW-DF2 has dispersion. The cell keeps the untreated lattice, so a modified layer can be strained. Energies have no zero-point, thermal or spin–orbit terms, and none is a barrier. Each slab's energy had a search for lower electronic states, spin-polarised ones included (a lighter one in HSE06). Each gas is the lowest of a few shapes, in each functional's own lowest spin, which needn't be the measured ground state.", "starting_surface": "Ti₃₆H₁₂O₇₈, over 114.8 Å². The slab was cut from the bulk crystal, with 3 trilayers, of which the lowest is held. Its back has split water, which stands in for the crystal below. Binding on this face swings with the number of layers. On the bare slab, split water is bound about 0.1 eV (8%) more strongly than the mean for six and seven layers, and NH₃ within 2% of it. The slab's highest filled level lies in its lower half, about 0.3 eV inside the upper half's gap.", "search": "Basin hopping with short anneals, on the learned potentials PET-MAD-XS and PET-MAD-S (1.6), which have no spin, tried 7,465 structures, with the added atoms on the surface, in its bonds and beneath it. From the lowest, 200 more were tried on another learned potential. The lowest structures at a lower coverage (repeated at other sites) and with other added elements were also tried here, first on a learned potential. The surface's own atoms could move, but none was added or lost. A structure didn't count if a molecule had come off (but for a hydride that hydrogen bonds hold), if two like added atoms had bonded, if one lay among the held atoms, or if it stood over 6 Å above the starting top. DFT calculated 20 of them and relaxed 18, with PET-MAD-S choosing the optimiser's steps. The lowest in this cell needn't be the real surface's form, nor one that it can reach.", "known_errors": "This surface's values haven't been checked against measurements. On elemental metals, r²SCAN+rVV10 overbound 14 measured adatoms by a mean 12% of their bonds (0.41 eV), and RPBE erred by 5%. Against nine measured enthalpies of reactions among main-group gases, the bare electronic energies were off by a mean 2% (0.16 eV) in r²SCAN+rVV10, 8% in RPBE, 5% in rev-vdW-DF2 and 2% in HSE06. Against four of tungsten's fluorides, which also lack spin–orbit coupling, r²SCAN+rVV10 overbound by a mean 7% (0.9 eV). Removal energies haven't been checked against measurements, and aren't etch rates. They can jump by several eV between coverages, with how well the hole heals. Of about 1,600 whose remaining atoms another calculation also reached, a fifth were over 10% lower with the rest in its lowest known form. RPBE's removal energies can be far below the others'. In one test each on Si, TiN and HfO₂, relaxing the slabs in RPBE at its own volume raised them by 1, 5 and 19% (up to 0.65 eV), which closed under a fifth of that difference. A second search, twice as hard and from another seed, ended over 0.05 eV a cell above or below the first in 3 of 78 plain overlayers, and in 33 of 76 rebuilt layers. Those 33 differed by a median 3% of the mean reaction energy (0.04 eV), and four by over 10%. On the same structures and one k-point, VASP differed from our DFT code by a mean 0.7% in both 173 reaction energies (0.01 eV) and 100 removal energies (0.03 eV). Lower structures can still have been missed. A rebuilt layer's shift of levels depends on the structure that its search ended in, which all the methods share. In 76 such layers a second search moved it by a mean 22% (0.24 eV) in r²SCAN+rVV10, and by up to 2 eV, with a change of sign. It moved 78 plain overlayers' shifts by a mean 4%, and seven of those by 0.05 to 0.5 eV.", "lowest_structure_in_r²SCAN+rVV10": "Back bonds broken in the cell: 2. Added atoms that lie beneath a neighbour, other than H on N, O or a halogen: 0. Still whole: 0 of the 3 HF. New bonds among the surface's own atoms: 1 Ti–O. Formed, and still on the surface: 1 H₂O (1 bonded to an atom of the surface).", "reaction_energies_eV (negative is downhill)": [{"reaction": "HF(g) → HF(surface, split or whole)", "mean_from_the_starting_surface": {"r²SCAN+rVV10": -1.65, "RPBE": -0.95, "rev-vdW-DF2": -1.43, "HSE06": -1.36}, "methods_on_its_sign": "they agree", "mean_from_2_to_3_in_the_cell": {"r²SCAN+rVV10": -1.56, "RPBE": -0.88, "rev-vdW-DF2": -1.33, "HSE06": -1.3}}], "taking_off_an_atom": {"about": "The energy to take one atom of the surface into the gas, alone or with ligands from within 5 Å. PET-MAD-S ranked up to 12 unlike atoms that have enough within that reach, mostly with only their own and the nearest others, and DFT relaxed what the easiest of those left behind. That had no further search, so each value is an upper bound on its reaction's energy in this cell. A lone atom was taken from a modified site. Bonds and moves are net changes, since a like atom can drop into the hole. Only these products were tried.", "from_this_surface": [{"leaves_as": "H₂O(g)", "its_unpaired_electrons_in_r²SCAN+rVV10": 0, "energy_eV": {"r²SCAN+rVV10": 1.27, "RPBE": 0.42, "rev-vdW-DF2": 1.08, "HSE06": 0.92}, "methods_on_the_sign": "they agree", "bonds_cut": {"Ti–O": 1}, "its_ligands": "It had 2 of its 2 ligands already.", "atoms_tried": 12, "largest_move_of_the_rest_Å": 0.18}]}, "the_modified_layer": {"about": "All in r²SCAN+rVV10, as means over each group. For the surface's own atoms, two numbers are the values before and after the modification. Bonds are judged by distance. A back bond joins two of the starting surface's atoms, other than H and terminal groups, and counts as broken once it's 25% longer or another atom has gone into it. ICOHP (more negative for a stronger covalent bond, and not a bond energy) and the bond order ICOBI come from our DFT code's own, still provisional projection, and compare only between bonds of the same elements. Bader's charges are left out where their basins are in doubt. Löwdin's depend on the projection, and show only trends.", "added_atoms": [{"atoms": "2 F, bonded to 1 Ti", "height_over_those_Å": 1.79, "Bader_charge_e": -0.64, "Löwdin_charge_e": -0.43, "F–Ti": {"length_Å": 1.798, "ICOHP_eV": -5.72, "ICOBI": 0.82}}, {"atoms": "1 F, bonded to 2 Ti", "height_over_those_Å": 1.25, "Bader_charge_e": -0.73, "Löwdin_charge_e": -0.49, "F–Ti": {"length_Å": 2.003, "range_Å": [1.97, 2.03], "ICOHP_eV": -3.12, "ICOBI": 0.37}}, {"atoms": "3 H, bonded to 1 O", "height_over_those_Å": 0.37, "Bader_charge_e": 0.63, "Löwdin_charge_e": 0.43, "H–O": {"length_Å": 0.973, "ICOHP_eV": -9.25, "ICOBI": 0.76}}], "lowest_and_highest_added_atom_over_the_starting_top_Å": [-0.04, 1.07], "mean_distance_to_the_nearest_like_added_atom_Å": {"F": 4.31, "H": 2.54}, "the_surface's_atoms": [{"atoms": "1 O, bonded to 1 H of the added atoms", "rise_Å": 0.0, "Bader_charge_e": [-1.04, -1.23], "change_of_Löwdin_charge_e": -0.14, "back_bonds_an_atom": {"before": 2.0, "kept": 2.0}, "kept_back_bonds": {"to": "Ti", "length_Å": [1.817, 2.015], "ICOHP_eV": [-6.06, -3.57], "ICOBI": [0.99, 0.499]}}, {"atoms": "1 O, bonded to 2 H of the added atoms", "rise_Å": 0.78, "Bader_charge_e": [-1.04, -1.21], "change_of_Löwdin_charge_e": -0.07, "back_bonds_an_atom": {"before": 2.0, "kept": 0.0, "broken": 2.0, "new": {"Ti": 1.0}}}, {"atoms": "4 Ti, bonded to 1 F of the added atoms", "rise_Å": 0.06, "Bader_charge_e": [2.33, 2.39], "change_of_Löwdin_charge_e": 0.04, "back_bonds_an_atom": {"before": 5.5, "kept": 5.0, "broken": 0.5}, "kept_back_bonds": {"to": "O", "length_Å": [1.961, 1.974], "ICOHP_eV": [-4.24, -4.12], "ICOBI": [0.636, 0.612]}}], "broken_back_bonds_in_the_cell": 2}, "levels_eV": {"about": "The edges are the highest filled and lowest empty levels on the mesh, from the vacuum over the top face. The whole slab's are often states of its untreated back, so the upper half's take only levels with a third or more of their weight above about the starting slab's middle, and can jump by 1 eV or more as a level crosses that share. They are a thin slab's, which may be surface states, and aren't the bulk's ionisation energy or electron affinity.", "edges": {"r²SCAN+rVV10": {"before": {"whole_slab": [-7.53, -5.29], "upper_half": [-7.93, -5.29]}, "after": {"whole_slab": [-7.56, -5.31], "upper_half": [-7.78, -5.22]}}, "HSE06": {"before": {"whole_slab": [-8.27, -4.87], "upper_half": [-8.65, -4.87]}, "after": {"whole_slab": [-8.32, -4.92], "upper_half": [-8.73, -4.83]}}}, "rise_of_the_vacuum_level_over_the_held_atoms'_potential": {"r²SCAN+rVV10": 0.08, "RPBE": 0.11, "rev-vdW-DF2": 0.07, "HSE06": 0.1}}, "other_structures": {"others_that_r²SCAN+rVV10_relaxed_to_within_0.01_to_0.2_eV_a_cell": 7, "some_with_other_sites_or_bonds (which needn't be the next lowest)": [{"r²SCAN+rVV10_energy_above_this_one_eV_a_cell": 0.2, "added_atoms": "3 F bonded to 1 Ti; 3 H bonded to 1 O. Broken bonds of the surface's own: 0."}, {"r²SCAN+rVV10_energy_above_this_one_eV_a_cell": 0.2, "added_atoms": "3 H bonded to 1 O; 2 F bonded to 2 Ti; 1 F bonded to 1 Ti. Broken bonds of the surface's own: 5. New ones: 2."}]}, "structure": {"about": "Relaxed in r²SCAN+rVV10, in Cartesian Å, and without its 84 deepest atoms.", "cell": [[10.972, 0.0, 0.0], [3.312, 10.46, 0.0], [0.0, 0.0, 30.0]], "added": ["H 0.93 0.47 13.15", "H 4.08 9.40 12.96", "F 9.68 6.75 12.79", "H 10.98 4.87 12.78", "F 2.32 1.61 12.77", "F 9.08 2.59 12.03"], "others": ["O 3.61 10.25 12.86", "O 11.41 4.36 12.08", "O 5.20 7.93 12.07", "O 2.87 6.10 12.06", "O 6.70 0.85 12.06", "O 7.60 9.58 12.06", "Ti 9.56 6.94 11.02", "Ti 8.79 10.39 10.98", "O 5.26 5.33 10.97", "Ti 4.11 6.98 10.97", "Ti 2.45 1.70 10.97", "O 10.02 8.82 10.95", "O 7.61 7.05 10.94", "Ti 6.44 8.71 10.94", "O 6.71 3.34 10.93", "Ti 1.80 5.28 10.92", "O 9.06 0.11 10.91", "O 2.88 3.62 10.91", "Ti 7.77 1.65 10.91", "O 4.36 1.62 10.89", "O 11.41 1.86 10.88", "O 2.85 8.55 10.87", "O 9.07 5.02 10.84", "O 11.51 6.83 10.84", "O 5.28 10.31 10.74", "Ti 3.31 10.46 10.72", "Ti 10.30 3.46 10.65", "Ti 7.18 5.20 10.59", "Ti 4.78 3.49 10.59", "Ti 11.93 8.68 10.58", "O 6.73 0.86 9.53", "O 7.67 9.55 9.52", "O 5.26 7.77 9.52", "O 2.88 6.06 9.52", "O 11.46 4.29 9.51", "O 9.08 2.60 9.50", "O 2.40 1.76 8.85", "O 9.54 6.97 8.84", "O 14.27 10.45 8.84", "O 4.79 3.50 8.81", "O 7.14 5.22 8.81", "O 11.92 8.73 8.80"]}, "run_times": ["r²SCAN+rVV10 relaxation of the starting surface in our DFT code, with other functionals' single points (126 atoms): 2,396 s on 16 vCPUs (Intel Xeon).", "r²SCAN+rVV10 relaxations of a gas in our DFT code, with other functionals' single points, 2 runs (2 to 3 atoms): 800 to 1,851 s each on 8 vCPUs (AMD EPYC).", "relaxations with the treatment undone, on the learned potential PET-MAD-S (1.6): 32 s on 16 vCPUs (Intel Xeon).", "HSE06 single points in our DFT code, from r²SCAN+rVV10's states, 2 runs (126 to 129 atoms): 1,237 to 3,878 s each on 32 vCPUs (Intel Xeon).", "basin hopping on the learned potentials PET-MAD-XS and PET-MAD-S (1.6), 2 runs (132 atoms): 1,973 to 2,666 s each on 16 vCPUs (AMD EPYC).", "random changes to structures, with no calculation: 11 s on 4 vCPUs (Intel Xeon).", "relaxations with a learned potential, and not DFT, 4 runs (132 atoms): 2 to 33 s each on one shared H100.", "r²SCAN+rVV10 relaxations of a coverage's candidates in our DFT code, with other functionals' single points (132 atoms): 7,282 s on 16 vCPUs (Intel Xeon).", "r²SCAN+rVV10 relaxations of the surfaces that products leave behind, in our DFT code, with other functionals' single points (129 atoms): 1,397 s on 16 vCPUs (Intel Xeon)."]}